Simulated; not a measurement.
{"formula": "Gd4SiCl6", "space_group": "Pbam", "property": "relaxed structure and formation energy", "method": {"name": "r²SCAN+rVV10", "program": "dft"}, "notes": ["The hull is built from a list of measured and predicted phases of these elements, in the same method. Most of those were relaxed by a learned potential and then loosely by DFT, which in a few left the potential's cell as it was.", "The states at the Fermi level are averaged over about 0.1 eV.", "A label such as Gd1 counts that element's sites, in the structure's order.", "The formation energy is relative to ferromagnetic hcp Gd, diamond Si and Cl₂ molecules.", "Our list of phases has no other structure of this formula, so none was compared.", "Without a U, r²SCAN+rVV10 can turn an insulating oxide or halide with moments into a metal."], "caution": "Some of these results are doubtful; see the notes after them.", "values": {"formation_energy_eV_per_atom": -2.15, "energy_above_hull_meV_per_atom": 12, "cohesive_energy_eV_per_atom": 4.86, "band_gap_eV": 0.0, "states_at_fermi_level_per_eV_per_atom": 0.24, "unenhanced_sommerfeld_coefficient_mJ_per_K2_per_mol_of_atoms": 0.56, "density_g_per_cm3": 4.25, "volume_Å3_per_atom": 30.93, "magnetic_order": "antiferromagnetic", "kind_of_order_is_decided_in_this_method": true, "net_moment_μB_per_formula_unit": 0.0, "dimensions_of_bonding": 3, "is_polar": false, "nearest_neighbours_Å": {"Gd–Si": 2.72, "Gd–Cl": 2.77}, "neighbours": {"Gd1": "1 Si at 2.72 Å and 5 Cl (4 at 2.77 and 1 at 2.81 Å)", "Gd2": "2 Si at 2.78 Å and 4 Cl (2 at 2.83 and 2 at 2.86 Å)", "Si": "6 Gd (2 at 2.72 and 4 at 2.78 Å) [octahedron]", "Cl1": "3 Gd (1 at 2.81 and 2 at 2.83 Å)", "Cl2": "3 Gd (2 at 2.77 and 1 at 2.86 Å)", "Cl3": "3 Gd (2 at 2.77 and 1 at 2.86 Å)"}, "shortest_distances_of_other_pairs_Å": {"Gd–Gd": 3.89, "Si–Si": 3.99}, "lowest_mixture_of_other_formulas": [{"formula": "Gd3SiCl3", "space_group": "I4_132", "share_of_atoms": 0.636, "formation_energy_eV_per_atom": -1.86, "structure_is_by_analogy": true}, {"formula": "GdCl3", "space_group": "P6_3/m", "share_of_atoms": 0.364, "formation_energy_eV_per_atom": -2.69, "structure_is_from": "the Materials Project"}], "energy_above_that_mixture_meV_per_atom": 12}, "structure": {"cell": {"a": 12.684, "b": 13.455, "c": 3.986}, "sites": [["Gd", "4g", 0.1158, 0.1697, 0], ["Gd", "4h", 0.1288, 0.9218, 0.5], ["Si", "2a", 0, 0, 0], ["Cl", "4g", 0.2341, 0.3467, 0], ["Cl", "4h", -0.0053, 0.2562, 0.5], ["Cl", "4h", 0.2497, 0.1016, 0.5]], "relaxed_in": "r²SCAN+rVV10", "before_relaxation": {"source": "a guess, made by putting other elements into another crystal's structure, and relaxing or resizing it with learned potentials", "space_group": "Pbam", "cell": {"a": 12.9, "b": 13.713, "c": 4.055}, "sites": [["Gd", "4g", 0.1185, 0.1661, 0], ["Gd", "4h", 0.1243, 0.9206, 0.5], ["Si", "2a", 0, 0, 0], ["Cl", "4g", 0.2475, 0.3341, 0], ["Cl", "4h", 0.0024, 0.252, 0.5], ["Cl", "4h", 0.2463, 0.0958, 0.5]]}}, "notes_on_the_results": {"notes": ["DFT reaches this structure both by itself and after a learned potential has taken the relaxation's first steps. No distortion of lower symmetry was looked for, except any that an order of spins or orbitals brings, so the crystal may be unstable against one.", "Through its 5 Cl, Gd1 shares edges with 2 Gd, and corners with 6 Gd (Gd–Cl–Gd 87 to 129°). Through its 4 Cl, Gd2 shares corners with 8 Gd (Gd–Cl–Gd 87 to 129°). That count leaves out Si.", "In its magnetic order, a distortion shifts atoms by up to 0.02 Å, which is averaged out in the structure that is given.", "r²SCAN+rVV10 can choose the wrong magnetic order in a metal."], "on_the_method": {"known_error": "On compounds with a large volume per atom in our tests, it missed measured formation enthalpies by 0.06 eV per atom and volumes by 1.7% on average. Its competing phases and elements may have used any of our builds. Put on one zero, their energies agreed within 0.13 meV per atom in nine of ten, but about one magnetic run in fifty ended in another state."}}, "run_times": {"relaxation_and_ground_state": ["The learned potential PET-OMat, first guess at the structure, which DFT may not use (22 atoms): 10 s on 4 vCPUs (AMD EPYC).", "r²SCAN+rVV10 single point, 2 runs (22 atoms, 12 k-points, spin-polarised): 69 to 71 s each on 4 vCPUs (Intel Xeon).", "r²SCAN+rVV10 single point, 52 runs (spin-polarised): from 12 s (22 atoms, 40 k-points, light settings) to 1.7 min (22 atoms, 144 k-points) on 16 vCPUs, summing to 36 min.", "r²SCAN+rVV10 relaxation, 4 runs (spin-polarised): from 54 s (22 atoms, 24 k-points, 5 steps) to 2.7 min (44 atoms, 45 k-points, 4 steps) on 16 vCPUs (Intel Xeon), summing to 7.9 min.", "r²SCAN+rVV10 single point with band energies (44 atoms, 72 k-points, bands at 73 k-points, spin-polarised): 2.4 min on 16 vCPUs (AMD EPYC).", "Together these used 12 vCPU-hours."]}}